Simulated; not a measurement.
{"formula": "Rb2ZnSeS", "space_group": "P2_1/m", "property": "relaxed structure and formation energy", "method": {"name": "r²SCAN+rVV10", "program": "dft"}, "notes": ["A learned potential took the relaxation's first steps, and DFT finished it. No distortion of lower symmetry was looked for, except any that an order of spins or orbitals brings, so the crystal may be unstable against one.", "The hull is built from a list of measured and predicted phases of these elements, in the same method. Most of those were relaxed by a learned potential and then loosely by DFT, which in a few left the potential's cell as it was.", "A label such as Rb1 counts that element's sites, in the structure's order.", "The formation energy is relative to bcc Rb, hcp Zn, trigonal Se and orthorhombic S₈.", "Our list of phases has no other structure of this formula, so none was compared.", "The gap in r²SCAN+rVV10 is typically 20 to 30% too narrow, by our tests."], "values": {"formation_energy_eV_per_atom": -1.133, "energy_above_hull_meV_per_atom": 109, "cohesive_energy_eV_per_atom": 2.96, "band_gap_eV": 1.62, "gap_is_direct": true, "least_direct_gap_eV": 1.62, "density_g_per_cm3": 3.57, "volume_Å3_per_atom": 32.31, "magnetic_order": "none", "dimensions_of_bonding": 3, "is_polar": false, "nearest_neighbours_Å": {"Zn–S": 2.17, "Zn–Se": 2.46, "Rb–S": 3.19}, "neighbours": {"Rb1": "2 S at 3.19 Å (81° apart) and 3 Se (2 at 3.58 and 1 at 3.62 Å) [distorted RbS₂Se₃ square pyramid; 1 more Se at 4.34 Å]", "Rb2": "3 S (1 at 3.19 and 2 at 3.21 Å), 1 Zn at 3.57 Å and 2 Se at 3.69 Å", "Zn": "1 S at 2.17 Å and 2 Se at 2.46 Å [ZnSSe₂ trigonal plane]", "Se": "2 Zn at 2.46 Å (114° apart) and 5 Rb (2 at 3.58, 1 at 3.62 and 2 at 3.69 Å)", "S": "1 Zn at 2.17 Å and 5 Rb (3 at 3.19 and 2 at 3.21 Å)"}, "lowest_mixture_of_other_formulas": [{"formula": "Rb2ZnS2", "space_group": "Ibam", "share_of_atoms": 0.5, "formation_energy_eV_per_atom": -1.263, "structure_is_by_analogy": true}, {"formula": "Rb2ZnSe2", "space_group": "Ibam", "share_of_atoms": 0.5, "formation_energy_eV_per_atom": -1.223, "structure_is_by_analogy": true}], "energy_above_that_mixture_meV_per_atom": 109}, "structure": {"cell": {"a": 7.759, "b": 4.127, "c": 10.572, "beta": 107.4}, "sites": [["Rb", "2e", 0.1736, 0.25, 0.3989], ["Rb", "2e", 0.2154, 0.25, 0.9477], ["Zn", "2e", 0.4955, 0.25, 0.7347], ["Se", "2e", 0.6855, 0.25, 0.3114], ["S", "2e", 0.7876, 0.25, 0.8209]], "relaxed_in": "r²SCAN+rVV10", "before_relaxation": {"source": "a calculated one from the Alexandria database", "space_group": "P2_1/m", "cell": {"a": 8.047, "b": 4.197, "c": 10.811, "beta": 109.06}, "sites": [["Rb", "2e", 0.177, 0.25, 0.3977], ["Rb", "2e", 0.2077, 0.25, 0.9525], ["Zn", "2e", 0.491, 0.25, 0.7399], ["Se", "2e", 0.6893, 0.25, 0.3029], ["S", "2e", 0.7811, 0.25, 0.8159]]}}, "notes_on_the_results": {"notes": ["Through its 2 Se and 1 S, Zn shares corners with 2 Zn (Zn–Se–Zn 114°). That count leaves out Rb.", "No moments survive from a start with parallel spins.", "The band gap is direct, at Γ."], "on_the_method": {"known_error": "On compounds with a large volume per atom in our tests, it missed measured formation enthalpies by 0.06 eV per atom and volumes by 1.7% on average. Its competing phases and elements may have used any of our builds. Put on one zero, their energies agreed within 0.13 meV per atom in nine of ten, but about one magnetic run in fifty ended in another state."}}, "run_times": {"relaxation_and_ground_state": ["The learned potential PET-MAD, first guess at the structure, which DFT may not use (10 atoms): 10 s on 4 vCPUs (AMD EPYC).", "r²SCAN+rVV10 single point (10 atoms, 30 k-points, spin-polarised): 29 s on 4 vCPUs (Intel Xeon).", "r²SCAN+rVV10 single point (10 atoms, 120 k-points): 11 s on 16 vCPUs (Intel Xeon).", "r²SCAN+rVV10 relaxation (10 atoms, 30 k-points, 7 steps): 10 s on 16 vCPUs (AMD EPYC).", "r²SCAN+rVV10 single point with band energies (10 atoms, 30 k-points, bands at 88 k-points): 9 s on 16 vCPUs (Intel Xeon).", "r²SCAN+rVV10 single point with band energies (10 atoms, 30 k-points, bands at 5 k-points): 20 s on 4 vCPUs (Intel Xeon).", "Together these used 12 vCPU-minutes."]}}